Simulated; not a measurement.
{"formula": "Na2CdGe2Se6", "space_group": "Cc", "property": "relaxed structure and ground state", "method": {"name": "vdW-DF2", "program": "VASP 6.6.1", "in_general": "The crystal is relaxed with density functional theory in VASP, a plane-wave PAW code, using vdW-DF2, a nonlocal van der Waals functional, with spin. DFT starts from a learned potential's guess (PET-MAD or PET-OMat) where that lies near the starting structure, and from the starting structure too where the guess goes far. A few collinear magnetic orders are tried wherever a moment survives, and the relaxation keeps the starting symmetry unless such an order lowers it. All this is at 0 K, for perfectly ordered crystals, without zero-point energy, spin–orbit coupling or a Hubbard U. VASP gives the energies, forces and stresses, and our own optimiser moves the atoms and the cell, with the stress corrected for the finite cutoff."}, "structure": {"cell": {"a": 7.752, "b": 13.714, "c": 12.704, "beta": 97.94}, "sites": [["Na", "4a", 0, 0.0067, 0], ["Na", "4a", 0.1064, 0.2995, 0.6455], ["Cd", "4a", 0.163, 0.2541, 0.3016], ["Ge", "4a", 0.0445, 0.3584, 0.0193], ["Ge", "4a", 0.3495, 0.0202, 0.7692], ["Se", "4a", 0.0775, 0.0609, 0.2813], ["Se", "4a", 0.1236, 0.431, 0.8523], ["Se", "4a", 0.3135, 0.3444, 0.14], ["Se", "4a", 0.3316, 0.1856, 0.825], ["Se", "4a", 0.364, 0.288, 0.4938], ["Se", "4a", 0.3864, 0.0053, 0.0786]], "relaxed_in": "vdW-DF2", "starting_structure": "a measured one from the Crystallography Open Database", "before_relaxation": {"space_group": "Cc", "cell": {"a": 7.589, "b": 13.182, "c": 12.069, "beta": 98.83}, "sites": [["Na", "4a", 0, 0.0066, 0], ["Na", "4a", 0.1046, 0.2986, 0.6273], ["Cd", "4a", 0.1699, 0.2499, 0.2908], ["Ge", "4a", 0.0473, 0.3611, 0.0121], ["Ge", "4a", 0.3636, 0.0231, 0.764], ["Se", "4a", 0.0953, 0.0565, 0.2735], ["Se", "4a", 0.1267, 0.4323, 0.845], ["Se", "4a", 0.3107, 0.345, 0.1345], ["Se", "4a", 0.35, 0.1882, 0.82], ["Se", "4a", 0.3757, 0.2842, 0.4832], ["Se", "4a", 0.3901, 0.0022, 0.0713]]}}, "values": {"volume_Å3_per_atom": 30.4, "density_g_per_cm3": 3.86, "formation_energy_eV_per_atom": -0.612, "band_gap_eV": 0.9, "least_direct_gap_eV": 0.9, "magnetic_order": "none"}, "measured": ["Measured at an unlisted temperature: a = 7.589 Å, b = 13.182 Å, c = 12.069 Å and β = 98.83° (Li et al., Dalton Transactions, 2017; COD 7041836). The relaxed volume is 12.1% larger. In the measured cell, the relaxed fractional coordinates put every atom within 0.14 Å of its measured place."], "notes_on_the_results": {"notes": ["Relaxed Na₂CdGe₂Se₆: space group Cc, 22 atoms in the primitive cell, 30.40 Å³ per atom, 3.86 g/cm³", "Neighbours: Na1 has 6 Se at 3.00 to 3.62 Å. Na2 has 5 Se at 2.96 to 3.22 Å. Cd has 4 Se (1 at 2.73, 2 at 2.75 and 1 at 2.79 Å) [CdSe₄ tetrahedron, angles 95 to 119°]. Ge1 and Ge2 have 4 Se at 2.39 to 2.55 Å [GeSe₄ tetrahedron, angles 97 to 117°]. Se1 has 1 Ge at 2.41 Å, 1 Cd at 2.73 Å (Ge–Se–Cd 105°) and 2 Na at 3.07 and 3.62 Å. Se2 and Se6 have 2 Ge at 2.50 to 2.55 Å (105 to 108° apart) and 2 Na at 3.02 to 3.41 Å. Se3 and Se5 have 1 Ge at 2.42 to 2.44 Å, 1 Cd at 2.75 to 2.79 Å and 2 Na at 2.96 to 3.30 Å. Se4 has 1 Ge at 2.39 Å, 1 Cd at 2.75 Å (Ge–Se–Cd 99°) and 1 Na at 3.10 Å. The shortest Cd–Ge distance is 3.85 Å and Ge–Ge 4.00 Å.", "Formation energy: −0.612 eV per atom, from bcc Na (space group Im-3m), hcp Cd (space group P6_3/mmc), Ge (space group Fd-3m) and trigonal Se (space group P3_121).", "Magnetism: no moments survive from a start with parallel spins.", "Band gap (vdW-DF2): 0.90 eV, direct, at Γ."]}, "run_times": {"this_calculation": ["The learned potential PET-MAD, first guess at the structure, which DFT may not use (22 atoms): 14 s on 4 vCPUs (AMD EPYC).", "VASP, vdW-DF2 single point, 3 runs (22 atoms): from 86 s (12 k-points, spin-polarised, light settings) to 3.3 min (4×4×4 k-mesh) on 32 vCPUs, summing to 7.2 min.", "The learned potential PET-OMat, finite-difference Hessian to precondition DFT's relaxation (22 atoms): 13 s on 4 vCPUs (AMD EPYC).", "VASP, vdW-DF2 relaxation (22 atoms, 18 k-points, 6 steps): 7.8 min on 32 vCPUs (Intel Xeon).", "VASP, vdW-DF2 single point with band energies (22 atoms, 40 k-points, bands at 90 k-points): 8.4 min on 32 vCPUs (AMD EPYC).", "Together these used 13 vCPU-hours."]}}